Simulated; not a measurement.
{"material": "amorphous Mg₆₀Ni₂₁Al₁₉", "nominal_atomic_percent": {"Al": 19.0, "Mg": 60.0, "Ni": 21.0}, "how_its_cells_were_made": "The learned potential PET-MAD-S 1.6 cooled 6 melts of about 100 atoms (starting temperature 1400 to 1700 K) at 15 to 18 K/ps, with its pressure corrected to DFT's, to 45% of their starting temperature, and then to 300 K in a few ps. VASP, in r²SCAN at one k-point, without spin, then relaxed each glass's atoms and volume at 0 K. So fast a quench leaves more disorder than a real glass has, and the composition may really crystallise or unmix.", "cell": "Number 4 of 6. One cell's values scatter about the glass's.", "atoms_in_the_cell": {"Al": 20, "Mg": 61, "Ni": 21}, "structure": {"method": "A learned potential's quench, relaxed in r²SCAN by VASP.", "cubic_cell_side_angstrom": 12.266, "positions_angstrom": {"Al": [[0.52, 11.84, 6.65], [1.76, 9.84, 5.07], [7.16, 10.78, 12.23], [10.97, 11.69, 1.72], [2.68, 1.46, 6.42], [7.03, 10.92, 7.89], [3.07, 2.51, 2.66], [4.05, 3.74, 6.81], [0.1, 1.9, 7.88], [4.13, 1.83, 8.97], [11.47, 9.87, 11.86], [8.7, 4.91, 7.1], [4.28, 11.49, 8.43], [6.74, 2.64, 7.42], [0.06, 1.63, 1.77], [5.47, 0.08, 6.13], [8.91, 0.28, 4.55], [9.5, 1.74, 8.17], [6.56, 5.37, 8.62], [4.76, 3.88, 4.33]], "Mg": [[8.3, 1.02, 1.45], [8.87, 9.47, 10.07], [3.14, 8.21, 2.95], [11.63, 4.09, 0.16], [10.03, 3.16, 2.75], [9.87, 11.04, 7.27], [11.16, 6.12, 8.01], [6.12, 9.34, 2.6], [7.28, 7.14, 6.34], [11.6, 8.9, 8.96], [2.51, 0.41, 0.83], [6.23, 3.46, 1.82], [9.27, 2.77, 5.57], [8.63, 4.23, 0.3], [4.03, 11.06, 3.8], [4.26, 6.64, 7.37], [5.05, 0.23, 11.06], [3.75, 5.24, 2.0], [8.95, 7.96, 3.67], [1.89, 10.81, 10.81], [8.88, 8.6, 0.58], [12.22, 7.92, 3.93], [10.85, 5.38, 5.06], [11.6, 11.87, 9.61], [11.15, 10.67, 4.41], [5.57, 5.07, 11.65], [0.83, 4.43, 2.81], [3.55, 4.64, 9.49], [6.77, 2.71, 10.34], [1.56, 0.41, 4.02], [2.01, 9.93, 7.99], [1.51, 1.77, 10.64], [2.63, 5.85, 4.76], [1.19, 7.48, 6.7], [3.91, 7.41, 12.25], [6.6, 8.33, 8.8], [1.14, 10.3, 1.94], [0.74, 7.55, 0.87], [3.99, 2.76, 12.09], [4.3, 10.22, 0.48], [6.76, 6.67, 1.49], [6.73, 2.06, 4.5], [10.81, 6.79, 10.97], [8.23, 0.07, 10.1], [1.11, 4.52, 6.76], [8.64, 10.68, 2.54], [10.37, 1.56, 11.48], [4.67, 9.36, 6.25], [4.18, 9.11, 9.92], [7.76, 6.66, 10.89], [2.0, 5.12, 11.93], [5.33, 0.58, 1.96], [9.93, 8.21, 6.5], [5.41, 6.77, 4.29], [7.83, 5.03, 4.03], [7.54, 10.05, 5.34], [9.5, 4.23, 9.69], [12.19, 2.56, 5.03], [0.33, 4.24, 9.55], [1.82, 7.25, 9.82], [10.44, 6.24, 1.94]], "Ni": [[10.81, 3.66, 7.35], [7.89, 0.57, 6.66], [2.5, 3.22, 4.86], [0.1, 12.18, 12.14], [6.61, 11.9, 3.93], [9.51, 11.29, 12.18], [1.67, 2.92, 0.81], [10.76, 0.86, 6.26], [5.0, 6.7, 9.9], [4.19, 1.3, 4.45], [8.79, 6.8, 8.6], [10.96, 0.87, 3.6], [2.26, 2.89, 8.24], [6.17, 0.72, 8.65], [2.0, 0.33, 8.48], [3.11, 11.48, 6.19], [6.27, 4.63, 6.18], [6.25, 8.6, 11.7], [12.1, 9.58, 6.5], [6.22, 10.59, 10.03], [10.96, 9.19, 1.94]]}}, "density": {"method": "The volume that VASP's r²SCAN gave after the learned potential's quench.", "known_error": "Against 31 measured amorphous metals it was 3% high on average, and its root-mean-square error in a change was 9%.", "g_per_cm3": 2.93}, "resistivity": {"method": "Calculated by the Kubo–Greenwood formula, in r²SCAN without spin, by our plane-wave PAW DFT code, at 500 eV on a shifted 3×3×3 mesh. The formula's delta function is broadened to a half-width of 0.1 eV at 1/e of its height. The conductivity is averaged over the axes. The structure is VASP's relaxed one, with no thermal motion, so the temperature enters only by the Fermi function. Spin–orbit coupling, localisation beyond the cell, and a real sample's impurities, voids and surfaces are left out.", "known_error": "It narrowly missed our bar on 93 measured amorphous metals with under 40% of Mn, Fe and Co. It was about 10% low on average, and the root-mean-square error of the logarithm was 26% (32% among films), against 53% for one constant. By a split made afterwards, the 71 that are based on transition metals give 21% against 28%, with 83% of clearly different pairs in the right order, where our bar is 85%. All ten that measure over 300 µΩ cm came out at 0.4 to 0.7 of that. Only one of the 93 held nitrogen, and none was a boride or phosphide of an early transition metal.", "cautions": ["Some of these results are doubtful; see the notes after them."], "at_300_k_microohm_cm": 77.7, "at_other_broadenings_microohm_cm": {"0.05 eV": 84.2, "0.2 eV": 83.4, "0.4 eV": 92.9}, "notes_on_the_results": {"cautions": ["In this cell, the program found no broadening at which the conductivity is level at 300 K.", "Among the 16 checked alloys that were calculated at under 100 µΩ cm, one constant did nearly as well as this method (27% against 24%), and so good a conductor can need a larger cell."]}}, "density_of_states": {"method": "Our sums over the same levels, in r²SCAN without spin, by our plane-wave PAW DFT code, each broadened by exp(−x²/s²) with s = 0.15 eV, and counting both spins.", "known_error": "It wasn't checked against measurements. A measured Sommerfeld coefficient is larger than the bare one, by the electrons' coupling to vibrations and spins.", "at_the_fermi_level_per_ev_and_atom": 0.36}, "run_times": ["r²SCAN ground state and Kubo–Greenwood sums in our DFT code (102 atoms): 191 s on 16 vCPUs (AMD EPYC)."]}